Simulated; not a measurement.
{"formula": "Sc2Cr4Si5", "space_group": "Ibam", "property": "plasma frequency and Fermi velocity", "method": {"name": "r²SCAN", "program": "The DFT code and BoltzTraP2 26.3.1", "known_error": "In our tests on 28 metals, its plasma frequencies missed the measured ones by 13% in the median and were mostly too high, most of all in the magnets Fe and FeSn, at 1.7 and 2.6 times the measured."}, "notes": ["BoltzTraP2 interpolated the bands from 253 irreducible k-points. The sums over the Fermi surface are at 300 K, without spin–orbit coupling. The plasma frequency is Drude's, unscreened. All electrons are taken to have one mean free path λ, which isn't calculated. Correlations that make electrons heavier are left out.", "These are the figures of the magnetic order that is given, and can change much with that order.", "The remaining notes are on the crystal's structure and ground state.", "r²SCAN puts the magnetic metals Cr, Fe and Co too low in energy beside many of their compounds, so one that has been made can seem unstable, most of all where that element is among its competing phases.", "r²SCAN can give a metal moments that are too large, or that the real one lacks, and can choose the wrong order."], "caution": "The crystal's structure or ground state is in some doubt; see the notes after the results.", "values": {"plasma_frequency_eV": 1.5, "rms_fermi_velocity_1e5_m_per_s": 1.49, "resistivity_times_mean_free_path_1e-16_ohm_m2": 34.7, "lowest_plasma_frequency_eV": 1.01, "highest_plasma_frequency_eV": 2.11, "resistivity_times_mean_free_path_along_best_axis_1e-16_ohm_m2": 18.3, "resistivity_times_mean_free_path_along_worst_axis_1e-16_ohm_m2": 66.1}, "structure": {"cell": {"a": 7.591, "b": 16.163, "c": 4.931}, "sites": [["Sc", "8j", 0.12, 0.1417, 0], ["Cr", "8g", 0, 0.309, 0.25], ["Cr", "8j", 0.2448, 0.4382, 0], ["Si", "4a", 0, 0, 0.25], ["Si", "8j", 0.0773, 0.5632, 0], ["Si", "8j", 0.2043, 0.7905, 0]], "relaxed_in": "r²SCAN", "starting_structure": "a calculated one from the Materials Project"}, "ground_state": {"method": "r²SCAN", "program": "dft", "energy_above_hull_meV_per_atom": 3, "magnetic_order": "antiferromagnetic"}, "notes_on_the_results": {"notes": ["The plasma frequency is 2.11 eV along c, 1.13 along b and 1.01 along a, with a root mean square of 1.50.", "The resistivity times λ is 18.3 × 10⁻¹⁶ Ω m² along c, 59.8 along b and 66.1 along a, with a harmonic mean of 34.7.", "The remaining notes are on the crystal's structure and ground state.", "In its magnetic order, a distortion shifts atoms by up to 0.01 Å, which is averaged out in the structure that is given."]}, "run_times": {"this_property": ["r²SCAN single point with band energies, 3 runs (22 atoms, 320 k-points, spin-polarised): from 95 s (bands at 78 k-points) to 3.0 min (bands at 320 k-points) on 16 vCPUs (AMD EPYC), summing to 7.4 min.", "BoltzTraP2, band interpolation and Boltzmann transport, 2 runs (22 atoms, 16 bands): 5 s (78 irreducible k-points) and 5 s (253 irreducible k-points) on 4 vCPUs (AMD EPYC).", "Together these used 2.0 vCPU-hours."]}}